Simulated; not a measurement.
{"formula": "Ba3Sn5", "space_group": "Cmcm", "property": "surface energy and work function", "of": {"face": "(0 0 1)", "terminations": ["2 Ba, with Sn at 0.69 Å beneath it as cut", "Sn, with BaSn3 at 2.11 Å beneath it as cut"]}, "method": {"name": "r²SCAN on a slab", "program": "dft", "known_error": "In our r²SCAN tests, work functions were 0.2 eV too low on average and up to 0.7 (37 faces of 16 crystals), and five elements' mean surface energies within 21% of measurement; compounds' are untested."}, "notes": ["The surface stress is rough: in our test on one face of a metal, it went from 0.8 to 1.9 N/m with the mesh and the thickness.", "The cut breaks 23.7 Ba–Sn (3.52 to 3.85 Å) bonds per nm², for the two new faces together.", "The slab's two sides differ, so its energy and stress are their means, and any pair of numbers is in the order of the terminations.", "The slab is bare and stoichiometric. A learned potential (PET-OMat) chose its cut and starting positions, from which r²SCAN relaxed it, with its middle held. A reconstruction may have been missed, and no other thickness was tried.", "The values leave out spin–orbit coupling."], "structure": {"cell": {"a": 11.116, "b": 9.123, "c": 11.231}, "sites": [["Ba", "4c", 0, 0.1506, 0.25], ["Ba", "8e", 0.2946, 0, 0], ["Sn", "4c", 0, 0.5542, 0.25], ["Sn", "8f", 0, 0.194, 0.5618], ["Sn", "8g", 0.1906, 0.7876, 0.25]], "relaxed_in": "r²SCAN", "starting_structure": "a measured one from the Crystallography Open Database", "slab": {"atoms": 16, "thickness_A": 11.2, "surface_cell": {"a": 7.19, "b": 7.19, "gamma": 101.3}}}, "values": {"mean_surface_energy_J_per_m2": 0.65, "work_function_eV": [2.25, 4.02], "mean_tensile_surface_stress_averaged_over_directions_N_per_m": 0.4, "outer_atoms_move_out_from_slab_middle_A": [{"Ba": -0.21}, {"Sn": -0.03}]}, "ground_state": {"method": "r²SCAN", "program": "dft", "energy_above_hull_meV_per_atom": 11, "magnetic_order": "none"}, "notes_on_the_results": {"notes": ["Another cut of this face gives 0.6 J/m², as the mean of its two sides.", "Another cut of this face gives 0.64 J/m²."]}, "run_times": {"this_property": ["The learned potential PET-OMat, first guess at the structure, which DFT may not use (16 atoms): 8 s on 4 vCPUs (AMD EPYC).", "The learned potential PET-OMat, screening and relaxations of candidate slabs, 3 runs (at most 112 atoms): from 26 s (1 face) to 4.1 min (14 faces) on 16 vCPUs (Intel Xeon), summing to 5.2 min.", "r²SCAN relaxation in a fixed cell (32 atoms, 18 k-points, cell with vacuum, 5 steps): 51 s on 16 vCPUs (AMD EPYC).", "r²SCAN relaxation in a fixed cell (32 atoms, 24 k-points, cell with vacuum, 5 steps): 4 s on one H100 GPU.", "r²SCAN single point (32 atoms, 40 k-points, cell with vacuum): 4 s on one H100 GPU.", "r²SCAN single point, 3 runs: from 3.1 min (16 atoms, 440 k-points) to 4.4 min (32 atoms, 40 k-points, cell with vacuum) on 4 vCPUs (Intel Xeon), summing to 11 min.", "r²SCAN relaxation in a fixed cell, 4 runs (cell with vacuum): from 74 s (16 atoms, 36 k-points, 5 steps) to 3.0 min (32 atoms, 18 k-points, 9 steps) on 16 vCPUs, summing to 7.6 min.", "r²SCAN single point, 6 runs: from 32 s (16 atoms, 384 k-points) to 4.5 min (32 atoms, 32 k-points, cell with vacuum) on 16 vCPUs (Intel Xeon), summing to 10 min.", "Together these used 7.1 vCPU-hours and 9 s of an H100.", "These runs were for 6 cuts of its faces together."]}}